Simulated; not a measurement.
{"formula": "K3Pa2PuTe6", "space_group": "C2/m", "property": "electric field gradients and quadrupole couplings", "method": {"name": "r²SCAN+rVV10", "program": "dft", "known_error": "In our tests on 74 crystals, none a known magnet or with a U, 83 quadrupole couplings lay typically 10% from the measured ones, but small ones can be far off, and in four salts with nearly degenerate d orbitals Fe's Mössbauer splittings were mostly 1.6 to 3 times too large."}, "notes": ["The gradients are for atoms at rest. Vzz is the tensor's principal value of largest size. A coupling is the size of eQVzz/h, for the isotope's tabulated quadrupole moment Q (Stone, IAEA, INDC(NDS)-0833, 2021). A site's number counts its element's sites in the structure's order.", "Spin–orbit coupling is left out, which can move the gradients at and beside Pa, Pu and Te. In our tests it moved some heavy elements' by next to nothing, and Bi's in Bi₂Se₃ by over half.", "The gradients are those of the magnetic state, whose order, uneven filling of the orbitals or slight distortion can give a site a gradient or an asymmetry that the structure's symmetry forbids. Where it makes a site's atoms differ, the largest is given. An NQR line leaves out the hyperfine field of that order, which would split it.", "The remaining notes are on the crystal's structure and ground state.", "Few compounds of Pa have been made, so a missing competing phase is likelier than usual.", "A partly filled 5f shell has several states in r²SCAN, and a calculation can end in one that is up to 0.1 eV per atom above the lowest, with another gap and another ranking of the magnetic orders. In our tests, r²SCAN's volumes for metals with moments on uranium, plutonium or americium ran from 6% too small to 15% too large.", "DFT can miss strong correlation in the 5f bands of protactinium and plutonium, so the real states at the Fermi level may be quite different.", "r²SCAN+rVV10 can give a metal moments that are too large, or that the real one lacks, and can choose the wrong order."], "caution": "Some of these results are doubtful; see the notes after them.", "values": {"sites": {"K1": {"Vzz_1e21_V_per_m2": -0.87, "asymmetry": 0.26, "Vzz_axis": "at 39° to its shortest bond (to Te)", "isotope": "39K", "quadrupole_coupling_size_MHz": 1.27, "highest_NQR_line_MHz": 0.641}, "K2": {"Vzz_1e21_V_per_m2": -0.85, "asymmetry": 0.18, "Vzz_axis": "at 45° to its shortest bond (to Te)", "isotope": "39K", "quadrupole_coupling_size_MHz": 1.25, "highest_NQR_line_MHz": 0.626}, "Pa": {"Vzz_1e21_V_per_m2": null}, "Pu": {"Vzz_1e21_V_per_m2": null}, "Te1": {"Vzz_1e21_V_per_m2": -0.22, "asymmetry": 0.66}, "Te2": {"Vzz_1e21_V_per_m2": -0.98, "asymmetry": 0.44}}}, "structure": {"cell": {"a": 7.844, "b": 13.4, "c": 8.594, "beta": 107.24}, "sites": [["K", "2a", 0, 0, 0], ["K", "4g", 0, 0.3348, 0], ["Pa", "4h", 0, 0.1651, 0.5], ["Pu", "2d", 0, 0.5, 0.5], ["Te", "4i", 0.2367, 0, 0.7193], ["Te", "8j", 0.2422, 0.3307, 0.7177]], "relaxed_in": "r²SCAN+rVV10", "starting_structure": "a calculated one from the Alexandria database"}, "ground_state": {"method": "r²SCAN+rVV10", "program": "dft", "energy_above_hull_meV_per_atom": 10, "magnetic_order": "ferromagnetic", "kind_of_order_is_decided_in_this_method": false}, "notes_on_the_results": {"notes": ["In 10²¹ V/m², Vzz comes out as +5.91 (asymmetry 0.08) at Pa and −7.56 (asymmetry 0.56) at Pu. That isn't given as a value, since the f shell may be partly filled, and this calculation can't be relied on for which of its orbitals are filled.", "At Te1 and Te2, a coarser mesh of k-points may change the gradient by up to a quarter, or by 0.04 × 10²¹ V/m² where it is small.", "The remaining notes are on the crystal's structure and ground state.", "The ground state's moments on protactinium and plutonium are the spins alone, without the orbital moments that spin–orbit coupling brings. The real moments on protactinium and plutonium, and their order, may be quite different, and in many such metals they vanish.", "The magnetic order is undecided, since the states that were compared may fill their orbitals differently.", "Spin–orbit coupling takes the ground state's density of states at the Fermi level from 0.51 to 0.65 per eV per atom."]}, "run_times": {"this_property": ["r²SCAN+rVV10 single point with electric field gradients, 2 runs (12 atoms, spin-polarised): 4.7 min (245 k-points) and 7.8 min (448 k-points) on 16 vCPUs (Intel Xeon)."]}}